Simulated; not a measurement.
{"formula": "ZrTaV2Ge2", "space_group": "P4mm", "property": "magnetic ground state among collinear orders", "method": {"name": "r²SCAN", "program": "dft", "known_error": "On metals of V to Ni other than oxides and halides in our tests, it told rightly whether a magnet has a net moment or is an antiferromagnet in 82 of 96, made strong magnets' net moments 14% too large on average, and gave moments to 13 of 22 that have no magnetic order. Its competing phases and elements may have used any of our builds. Put on one zero, their energies agreed within 0.13 meV per atom in nine of ten, but about one magnetic run in fifty ended in another state."}, "notes": ["The moments are spins alone, and a site's is that within a sphere whose radius is about 0.4 of its atom's shortest bond.", "The values with spin–orbit coupling rest on a further run, with no atom moved and the spins started along c. All the others leave it out.", "Plain r²SCAN's moments in the antiferromagnetic metals that we tested were about right where the measured ones are large, but 1 to 2 μB too high where those are about 2 μB or less. Plain r²SCAN also gives moments, small or large, to many metals that have no magnetic order."], "caution": "Some of these results are doubtful; see the notes after them.", "values": {"magnetic_order": "antiferromagnetic", "kind_of_order_is_decided_in_this_method": true, "net_moment_μB_per_formula_unit": 0.0, "site_moments_μB": {"V": [0.71, -0.71]}, "with_spin_orbit": {"sizes_of_spin_moments_μB": {"V": 0.69}}, "without_it_on_the_same_k_points": {"sizes_of_spin_moments_μB": {"V": 0.69}}, "list_of_orders": [{"order": "spins opposed in all of the V–V pairs at 2.58 Å and half at 7.21 Å", "energy_meV_per_magnetic_atom": -4.0}, {"order": "the ground state's order (spins opposed in all of the V–V pairs at 2.58 Å and none at 7.21 Å)", "energy_meV_per_magnetic_atom": -3.2}, {"order": "spins opposed in all of the V–V pairs at 2.58 Å and all at 7.21 Å", "energy_meV_per_magnetic_atom": -2.3}, {"order": "no moments", "energy_meV_per_magnetic_atom": 0}]}, "structure": {"cell": {"a": 3.648, "c": 7.218}, "sites": [["Zr", "1a", 0, 0, 0], ["Ta", "1b", 0.5, 0.5, 0.2734], ["V", "2c", 0.5, 0, 0.6308], ["Ge", "1a", 0, 0, 0.379], ["Ge", "1b", 0.5, 0.5, 0.8854]], "relaxed_in": "r²SCAN", "starting_structure": "a calculated one from the Open Quantum Materials Database"}, "ground_state": {"method": "r²SCAN", "program": "dft", "energy_above_hull_meV_per_atom": 23}, "notes_on_the_results": {"notes": ["By their coarse meshes of k-points, the list's energies can be several meV off.", "Spins are opposed in all of the V–V pairs at 2.58 Å and in none at 3.65 Å. The spins form alternating (100) layers, 1.8 Å apart. Only some starts reach its moments, and DFT often gives such a metal moments that the real one lacks, so this one's may not be real.", "This is the lowest state found from 11 collinear starts. The list's distances and energies, per V, are from rougher runs with fewer k-points, on the structure relaxed from parallel spins. With the two compared states relaxed and with the full k-points, this state lies 6.7 meV per V below the state without moments. The order that is lowest in the list ends 0.3 meV per V above this one."]}}